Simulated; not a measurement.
{"material": "amorphous Ge₁₃Se₈₇", "family": "selector and phase-change alloys", "design": {"base": "Se", "second": "Ge", "second_percent": 13, "third": null, "third_percent": 0, "fourth": null, "fourth_percent": 0}, "nominal_atomic_percent": {"Ge": 13.0, "Se": 87.0}, "method": "One cell of this glass, which learned potentials quenched from the melt and DFT then relaxed. One cell's values scatter about the glass's. The melts were cooled under a load, which was chosen to bring six trial glasses near their measured densities. So fast a quench leaves more disorder than a real glass has, and the composition may really crystallise or unmix. VASP then calculated the cells in r²SCAN+rVV10 at one k-point, without spin. A cell counts as relaxed if no force is over 0.15 eV/Å. A learned potential proposes how the ions follow a strain or a field, and directions in which it slides are pinned. That can leave one cell's modulus a fifth too high. The moduli are Voigt's averages, an upper bound. Neighbours are counted within 0.4 Å of the sum of their covalent radii but not across four-membered rings, and their means are over the atoms. The mean bond length averages each kind of bond's median. The formation energy is from the elements' crystals and molecules, whose runs had their own cutoff and k-meshes, with no correction. The electrons' responses are plain r²SCAN's. The spectrum is of independent electrons on a finer mesh, with the empty bands raised by HSE06's shift. Tauc's line is fitted where α is 100,000 to 400,000 per cm. The index is at 1550 nm, from that spectrum alone. The index leaves out the defects' absorption, below the Tauc gap or under 0.25 eV in r²SCAN. A nearly gapless cell's index can be a fifth from the others'.", "check_against_measurements": {"summary": "Against measurements on chalcogenide films and glasses, this method's mean error, and its root-mean-square error in a change, were: density 3% low and 4% (32 cases, and 1 with no value); Young's modulus 14% low and 20% (32 cases); index 7% high and 11% (18 cases); dielectric constant κ 4% high and 24% (8 cases, and 2 with no value); Tauc gap 22% low and 29% (27 cases). Over amorphous materials of all sorts, they were 1% high and 2% for 50 bond lengths, and 1% high and 13% for 53 coordination numbers. Between like materials the Tauc gap did no better than predicting no change. There were too few cases to judge dielectric constant κ. No formation energy or thermal conductivity was compared.", "properties": {"density": {"bar": "met", "least_change_taken_as_resolved": "10%"}, "Young's modulus": {"bar": "missed, with an error in a change of 20%, against a bar of 13% and 44% for predicting no change", "least_change_taken_as_resolved": "22%"}, "refractive index": {"bar": "missed, with an error in a change of 11%, against a bar of 3.5% and 22% for predicting no change", "least_change_taken_as_resolved": "13%"}, "mean bond length": {"bar": "missed, with an error in a change of 2.7% among films, against a bar of 2% and 22% for predicting no change", "least_change_taken_as_resolved": "4%"}, "mean coordination number": {"bar": "missed, with an error in a change of 13% (15% among films), against a bar of 10% and 69% for predicting no change", "least_change_taken_as_resolved": "17%"}}, "failed": {"Tauc gap, between like materials": "an error in a change of 29%, against a bar of 9% and 24% for predicting no change"}}, "atoms_in_the_cell": {"Ge": 13, "Se": 87}, "density_g_per_cm3": 4.248, "youngs_modulus_gpa": 14.858, "mean_coordination": 2.26, "mean_bond_length_angstrom": 2.371, "formation_energy_ev_per_atom": -0.027, "bulk_modulus_gpa": 10.249, "shear_modulus_gpa": 5.904, "failures": [], "structure_from_the_learned_potential": {"cubic_cell_side_angstrom": 14.557, "positions_angstrom": {"Ge": [[11.948, 1.696, 5.061], [4.254, 5.502, 8.374], [7.086, 4.063, 10.102], [11.069, 10.649, 14.322], [0.817, 1.893, 5.766], [10.025, 2.982, 10.102], [3.513, 0.163, 4.338], [11.049, 13.747, 10.087], [13.468, 4.187, 9.989], [8.27, 7.056, 4.477], [1.625, 11.316, 3.589], [8.502, 11.094, 9.91], [13.662, 11.736, 12.06]], "Se": [[10.2, 7.795, 5.686], [9.109, 2.817, 1.754], [8.908, 4.519, 11.541], [1.284, 10.908, 11.506], [14.321, 12.335, 6.37], [0.056, 7.156, 14.235], [13.807, 3.912, 13.962], [12.679, 10.692, 5.933], [9.814, 2.126, 6.007], [11.602, 9.205, 1.597], [3.855, 3.818, 6.737], [5.044, 5.225, 3.434], [5.503, 2.966, 3.053], [2.365, 0.238, 6.416], [8.518, 0.932, 13.135], [5.974, 13.684, 8.393], [3.565, 5.262, 10.638], [5.781, 14.099, 4.749], [13.852, 12.8, 14.176], [3.417, 7.678, 7.903], [8.096, 4.644, 0.665], [3.293, 13.388, 10.832], [0.115, 1.647, 3.444], [2.093, 7.931, 13.378], [7.167, 10.123, 4.645], [13.938, 9.555, 9.186], [9.203, 8.806, 9.903], [0.31, 5.956, 9.289], [10.28, 1.899, 0.002], [13.9, 9.539, 1.581], [12.153, 9.914, 12.351], [8.986, 11.805, 7.65], [2.48, 9.296, 2.56], [13.898, 11.492, 3.013], [9.952, 4.458, 6.089], [1.6, 4.161, 6.093], [6.629, 5.698, 8.446], [6.239, 11.48, 10.619], [0.698, 0.679, 12.74], [5.095, 3.626, 11.367], [2.51, 4.849, 0.877], [10.187, 13.832, 7.856], [0.369, 2.357, 9.568], [8.546, 12.54, 0.974], [7.095, 7.059, 12.52], [0.471, 8.299, 5.744], [13.577, 6.342, 5.733], [5.316, 11.167, 3.696], [13.632, 7.637, 10.422], [8.177, 7.961, 2.268], [13.059, 3.346, 3.738], [6.607, 1.897, 13.886], [4.538, 10.096, 1.749], [5.553, 13.004, 14.041], [2.577, 13.316, 2.655], [11.898, 10.089, 8.075], [11.99, 7.104, 4.239], [13.377, 1.369, 6.955], [5.443, 8.685, 12.816], [13.323, 13.031, 10.099], [9.226, 11.905, 3.22], [5.747, 0.292, 0.865], [1.595, 2.447, 11.582], [3.447, 13.759, 13.137], [11.432, 1.328, 11.081], [6.365, 0.719, 6.679], [12.434, 4.532, 12.135], [2.651, 7.516, 5.663], [11.526, 12.964, 0.132], [9.404, 14.068, 3.976], [8.045, 2.107, 9.117], [6.532, 8.067, 5.747], [11.447, 4.367, 8.732], [9.124, 8.217, 12.181], [8.679, 10.574, 14.237], [9.516, 12.588, 11.439], [0.78, 6.158, 1.727], [1.789, 11.183, 5.97], [8.11, 4.713, 4.544], [4.612, 0.504, 9.812], [11.765, 14.381, 3.627], [5.108, 9.436, 10.611], [4.489, 6.024, 1.285], [3.273, 2.174, 3.086], [9.544, 6.431, 1.123], [2.146, 10.267, 13.595], [13.609, 1.655, 14.289]]}}, "structure_relaxed_by_dft": {"cubic_cell_side_angstrom": 14.51, "positions_angstrom": {"Ge": [[11.941, 1.75, 5.075], [4.247, 5.469, 8.314], [7.108, 4.101, 10.098], [11.046, 10.644, 14.333], [0.864, 1.889, 5.719], [10.047, 2.976, 10.091], [3.559, 0.163, 4.313], [11.026, 13.677, 10.063], [13.535, 4.109, 9.899], [8.317, 7.09, 4.386], [1.592, 11.299, 3.593], [8.466, 11.041, 9.885], [13.646, 11.608, 12.04]], "Se": [[10.363, 7.805, 5.386], [9.004, 2.785, 1.765], [8.987, 4.602, 11.469], [1.278, 10.73, 11.408], [14.25, 12.315, 6.336], [14.391, 7.124, 14.267], [13.824, 3.87, 13.89], [12.6, 10.663, 5.903], [9.811, 2.169, 6.06], [11.493, 9.217, 1.689], [3.861, 3.802, 6.656], [4.986, 5.261, 3.518], [5.526, 3.039, 3.02], [2.462, 0.289, 6.414], [8.368, 0.958, 13.086], [6.064, 13.706, 8.369], [3.564, 5.278, 10.585], [5.829, 14.065, 4.697], [13.92, 12.692, 14.134], [3.454, 7.653, 7.779], [8.006, 4.629, 0.682], [3.179, 13.315, 10.661], [0.133, 1.628, 3.415], [1.923, 7.784, 13.345], [7.186, 10.186, 4.592], [13.78, 9.504, 9.204], [9.173, 8.749, 9.928], [0.361, 5.928, 9.197], [10.177, 1.83, 0.044], [13.811, 9.565, 1.621], [12.126, 9.805, 12.395], [8.962, 11.748, 7.613], [2.412, 9.26, 2.547], [13.793, 11.503, 3.057], [9.901, 4.506, 6.136], [1.619, 4.178, 5.972], [6.624, 5.625, 8.35], [6.2, 11.398, 10.642], [0.744, 0.65, 12.699], [5.121, 3.671, 11.356], [2.286, 4.849, 1.149], [10.078, 13.809, 7.869], [0.503, 2.285, 9.556], [8.652, 12.743, 0.863], [7.03, 7.016, 12.494], [0.425, 8.218, 5.83], [13.492, 6.297, 5.876], [5.258, 11.145, 3.635], [13.511, 7.522, 10.348], [8.093, 7.971, 2.174], [13.057, 3.362, 3.709], [6.456, 1.812, 13.941], [4.461, 10.077, 1.712], [5.614, 12.813, 13.828], [2.559, 13.275, 2.641], [11.784, 10.084, 8.062], [12.063, 6.75, 4.072], [13.402, 1.364, 6.949], [5.332, 8.61, 12.76], [13.302, 12.961, 10.117], [9.146, 12.037, 3.136], [5.55, 0.045, 0.826], [1.693, 2.435, 11.595], [3.475, 13.636, 12.948], [11.418, 1.3, 11.093], [6.42, 0.745, 6.637], [12.479, 4.502, 12.028], [2.64, 7.488, 5.572], [11.567, 12.962, 0.108], [9.382, 14.153, 3.993], [8.042, 2.107, 9.159], [6.714, 8.163, 5.789], [11.49, 4.299, 8.69], [9.027, 8.237, 12.217], [8.637, 10.704, 14.214], [9.497, 12.512, 11.415], [0.581, 6.258, 1.886], [1.75, 11.134, 5.976], [8.09, 4.75, 4.56], [4.61, 0.48, 9.772], [11.763, 14.389, 3.634], [5.045, 9.375, 10.565], [4.28, 6.056, 1.416], [3.328, 2.147, 2.996], [9.485, 6.426, 1.088], [2.131, 10.127, 13.508], [13.577, 1.632, 14.23]]}}, "run_times": ["melt and quench on a learned NEP in LAMMPS, and an anneal on PET-MAD-S 1.6, 6 runs (100 atoms): 1,017 to 1,176 s each on 4 vCPUs (AMD EPYC).", "r²SCAN+rVV10 relaxation in VASP, 6 runs (100 atoms): 419 to 1,394 s each on 16 vCPUs (AMD EPYC, Intel Xeon).", "r²SCAN response to a field in VASP, 4 runs (100 atoms): 1,556 to 2,713 s each on 16 vCPUs (AMD EPYC, Intel Xeon).", "r²SCAN+rVV10 force constants in VASP, 4 runs (100 atoms): 527 to 713 s each on 16 vCPUs (AMD EPYC).", "r²SCAN+rVV10 elastic constants in VASP, 6 runs (100 atoms): 712 to 1,462 s each on 16 vCPUs (AMD EPYC, Intel Xeon).", "HSE06 levels in VASP, 4 runs (100 atoms): 146 to 240 s each on 16 vCPUs (AMD EPYC, Intel Xeon).", "r²SCAN optical spectrum in VASP, 4 runs (100 atoms): 519 to 1,021 s each on 16 vCPUs (AMD EPYC)."]}